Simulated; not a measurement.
{"formula": "Zn4BeS5", "space_group": "I-4m2", "property": "surface energy and band edges", "of": {"face": "(1 1 10)", "termination": "Zn4BeS5, with Zn4BeS5 at 1.87 Å beneath it as cut"}, "method": {"name": "r²SCAN on a slab, with HSE06 for the band edges that are marked so", "program": "dft", "known_error": "In our tests on ten faces, ionisation energies were on average 0.4 eV off in HSE06 and 0.8 in r²SCAN, and up to 1.1 and 1.7 too low (MgO), and seven faces' affinities 0.3 and 0.4 eV off on average, and up to 0.9 and 1.2; the surface energy is untested."}, "notes": ["The cut breaks 8.1 Zn–S (2.32 to 2.33 Å) and 2.0 Be–S (2.17 Å) bonds per nm², for the two new faces together.", "The slab is bare and stoichiometric. A learned potential (PET-OMat) chose its cut and starting positions, from which r²SCAN relaxed it, with its middle held. A reconstruction may have been missed.", "The remaining notes are on the crystal's structure and ground state.", "The gap in r²SCAN is typically 20 to 30% too narrow, by our tests."], "structure": {"cell": {"a": 3.726, "c": 26.625}, "sites": [["Zn", "4e", 0, 0, 0.1981], ["Zn", "4e", 0, 0, 0.4057], ["Be", "2a", 0, 0, 0], ["S", "2c", 0, 0.5, 0.25], ["S", "4f", 0, 0.5, 0.042], ["S", "4f", 0, 0.5, 0.6462]], "relaxed_in": "r²SCAN", "starting_structure": "a calculated one, made by putting other elements into a structure from the Materials Project or the Crystallography Open Database and relaxing it with the learned potential PET-OMat", "slab": {"atoms": 90, "thickness_A": 16.9, "surface_cell": {"a": 5.27, "b": 18.73, "gamma": 90.0}}}, "values": {"surface_energy_J_per_m2": 0.54, "ionisation_energy_eV": 6.3, "electron_affinity_eV": 3.2, "ionisation_energy_hse06_eV": 6.74, "electron_affinity_hse06_eV": 2.98, "gap_at_face_eV": 3.1, "tensile_surface_stress_averaged_over_directions_N_per_m": 0.3, "outer_atoms_move_out_from_slab_middle_A": {"S": {"least": -0.01, "greatest": 0.19}, "Zn": -0.39, "Be": -0.53}}, "ground_state": {"method": "r²SCAN", "program": "dft", "energy_above_hull_meV_per_atom": 22, "magnetic_order": "none"}, "run_times": {"this_property": ["The learned potential PET-OMat, first guess at the structure, which DFT may not use (10 atoms): 8 s on 4 vCPUs (AMD EPYC).", "The learned potential PET-OMat, screening and relaxations of candidate slabs, 4 runs (at most 128 atoms): from 47 s (1 face) to 3.9 min (14 faces) on 16 vCPUs, summing to 6.8 min.", "r²SCAN relaxation in a fixed cell (60 atoms, 4 k-points, cell with vacuum, 4 steps): 2.1 min on 4 vCPUs (Intel Xeon Platinum 8259CL).", "r²SCAN single point (60 atoms, 8 k-points, cell with vacuum): 4 s on one H100 GPU.", "r²SCAN single point, 3 runs (10 atoms): from 9 s (104 k-points) to 28 s (84 k-points) on 4 vCPUs, summing to 50 s.", "r²SCAN relaxation in a fixed cell, 5 runs (cell with vacuum): from 13 s (20 atoms, 16 k-points, 4 steps) to 60 s (90 atoms, 4 k-points, 5 steps) on 16 vCPUs (Intel Xeon), summing to 3.3 min.", "r²SCAN single point, 9 runs: from 15 s (60 atoms, 3 k-points, cell with vacuum) to 3.5 min (50 atoms, 60 k-points, cell with vacuum) on 16 vCPUs, summing to 11 min.", "r²SCAN single point, 5 runs: from 8 s (20 atoms, 9 k-points, cell with vacuum) to 33 s (60 atoms, 4 k-points, cell with vacuum) on 4 vCPUs, summing to 1.7 min.", "r²SCAN single point with band energies, 3 runs (cell with vacuum): from 43 s (40 atoms, 16 k-points, bands at 28 k-points) to 2.6 min (90 atoms, 8 k-points, bands at 13 k-points) on 16 vCPUs (Intel Xeon), summing to 5.4 min.", "r²SCAN single point with band energies, 2 runs (10 atoms, bands at 1 k-point): 4 s (49 k-points) and 6 s (25 k-points) on 4 vCPUs.", "HSE06 single point with band energies (10 atoms, 25 k-points, bands at 3 k-points): 11 s on 16 vCPUs (Intel Xeon).", "HSE06 single point, 3 runs (cell with vacuum): from 23 s (20 atoms, 9 k-points) to 2.4 min (60 atoms, 4 k-points) on 16 vCPUs, summing to 5.2 min.", "Together these used 8.9 vCPU-hours and 4 s of an H100.", "These runs were for 5 cuts of its faces together."]}}